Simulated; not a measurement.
{"formula": "AuSb3S", "space_group": "P2_1/m", "property": "Bader charges", "method": {"name": "r²SCAN+rVV10, with Bader's analysis of the density", "program": "our DFT code", "known_error": "In our tests on over 100 crystals, our DFT code's and VASP's mean charges of an element differed by 0.01 e in the median, and by about 0.3 e at most, in perchlorates, where our DFT code's match a calculation with all the electrons."}, "notes": ["Sites are numbered by element in the order of the structure's list, and are given only where an element's atoms differ by 0.05 e or more.", "A Bader charge is not an oxidation state: in a salt it's usually smaller, and in an alloy it also counts how the atoms share the space.", "Our own script averages the atoms' charges, and gives any maximum of the density on a bond between two like atoms of a non-metal or metalloid to those atoms.", "Electrons between the atoms, as in an electride, count as an atom's unless the density has a maximum there.", "The values leave out spin–orbit coupling."], "structure": {"cell": {"a": 6.833, "b": 4.227, "c": 8.842, "beta": 101.79}, "sites": [["Au", "2e", 0.1533, 0.25, 0.1961], ["Sb", "2e", 0.5295, 0.25, 0.3723], ["Sb", "2e", 0.7947, 0.25, 0.994], ["Sb", "2e", 0.9447, 0.25, 0.6249], ["S", "2e", 0.3213, 0.25, 0.7474]], "relaxed_in": "r²SCAN+rVV10", "starting_structure": "a calculated one from the Alexandria database"}, "values": {"mean_charges_e": {"Au": -0.79, "Sb": 0.53, "S": -0.81}, "charges_of_unlike_sites_e": {"Sb1": 0.51, "Sb2": 0.59, "Sb3": 0.49}, "mean_basin_volumes_Å3": {"Au": 24.3, "Sb": 25.4, "S": 24.5}}, "ground_state": {"method": "r²SCAN+rVV10", "program": "our DFT code", "energy_above_hull_meV_per_atom": 109, "magnetic_order": "none"}, "run_times": {"this_property": ["Our DFT code, r²SCAN+rVV10 single point with Bader charges (10 atoms, 320 k-points): 9 s on 16 vCPUs (AMD EPYC)."]}}